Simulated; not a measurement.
{"formula": "NaAg2OsBr8", "space_group": "P2/m", "property": "Mössbauer parameters", "of": {"nucleus": "189Os"}, "method": {"name": "r²SCAN+rVV10", "program": "dft", "known_error": "These runs use the DFT code's usual PAW data, as the ground state did."}, "notes": ["The parameters are for atoms at rest. Velocities are for the γ ray of 36.2 keV. The coupling is eQVzz, for the ground level's tabulated quadrupole moment Q of +860 mb (Stone, IAEA, INDC(NDS)-0833, 2021).", "The hyperfine field rests on the calculated magnetic order, leaves out its orbital and dipolar parts, which can be as large, and isn't given as a value. It has hardly been tested at this nucleus, and may be several times off.", "The isomer shift is against a source of ¹⁸⁹Ir, from the density at the nucleus by a straight line that is fitted to the measured shifts of 5 sites. So few sites, none of them in an alloy, make the known error itself unsure, and three of them are complex ions, which we calculated in salts of our own choice. We haven't compared this nucleus's calculated couplings with measured ones.", "Spin–orbit coupling is left out, which can move the gradients at and beside Os. In our tests it moved some heavy elements' by next to nothing, and Bi's in Bi₂Se₃ by over half.", "The gradients are those of the magnetic state, whose order, uneven filling of the orbitals or slight distortion can give a site a gradient or an asymmetry that the structure's symmetry forbids.", "The gradient at Os depends on how its open d shell is filled, which spin–orbit coupling, left out here, can change. In our tests on four salts of Fe with nearly degenerate d orbitals, the splittings were mostly 1.6 to 3 times too large.", "The remaining notes are on the crystal's structure and ground state.", "Without a U, r²SCAN+rVV10 can turn an insulating oxide or halide with moments into a metal.", "The magnetic orders were compared without spin–orbit coupling, which is strong on Os, and can change which is lowest.", "r²SCAN+rVV10 can give a metal moments that are too large, or that the real one lacks, and can choose the wrong order."], "values": {"sites": {"Os": {"isomer_shift_mm_per_s": 0.83, "quadrupole_coupling_mm_per_s": 11.49, "Vzz_1e21_V_per_m2": 16.1, "asymmetry": 0.47, "Vzz_axis": "at 44° to its shortest bond (to Br)", "contact_hyperfine_field_T": null}}}, "structure": {"cell": {"a": 6.397, "b": 8.073, "c": 6.847, "beta": 112.41}, "sites": [["Na", "1a", 0, 0, 0], ["Ag", "2k", 0, 0.2309, 0.5], ["Os", "1b", 0, 0.5, 0], ["Br", "2m", 0.2704, 0, 0.7485], ["Br", "2n", 0.2163, 0.5, 0.7668], ["Br", "4o", 0.2585, 0.2866, 0.2271]], "relaxed_in": "r²SCAN+rVV10", "starting_structure": "a calculated one from the Alexandria database"}, "ground_state": {"method": "r²SCAN+rVV10", "program": "dft", "energy_above_hull_meV_per_atom": 19, "magnetic_order": "antiferromagnetic"}, "notes_on_the_results": {"notes": ["At Os the calculation gives a contact hyperfine field of size 36.6 T.", "By Löwdin's projections in the DFT code, Os's d orbitals hold 6.49 electrons, and dxy + dx²−y² − (dxz + dyz)/2 − dz² is +0.31, with z along the axis of Vzz. These counts move charge from anions to cations, so they compare only between sites with like neighbours, and to about 0.03 electron. A positive imbalance makes Vzz more positive, but uneven p orbitals, which aren't counted, often outweigh it.", "The remaining notes are on the crystal's structure and ground state.", "Spin–orbit coupling takes the ground state's density of states at the Fermi level from 0.29 to 0.36 per eV per atom."]}, "run_times": {"this_property": ["r²SCAN+rVV10 single point with electric field gradients (24 atoms, 288 k-points, spin-polarised): 2.4 min on 16 vCPUs (Intel Xeon).", "r²SCAN+rVV10 single point with electric field gradients on a coarser k-mesh as a check (24 atoms, 144 k-points, spin-polarised): 3.1 min on 16 vCPUs (Intel Xeon).", "r²SCAN+rVV10 single point (24 atoms, 144 k-points, spin-polarised): 1.8 min on 16 vCPUs (Intel Xeon).", "Together these used 2.0 vCPU-hours."]}}